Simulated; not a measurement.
{"formula": "TlNpH2Br8", "space_group": "P-1", "property": "altermagnetism and spin splitting", "method": {"name": "r²SCAN+rVV10", "program": "dft", "known_error": "Its classing of a given order agreed with a second analysis for all 137 antiferromagnets in our tests, so it is as sure as the calculated order and structure."}, "notes": ["In the calculated order, spins are opposed in all of the Np–Np pairs at 6.67 Å and in none at 7.20 Å. The real crystal's pattern can be another.", "The values leave out spin–orbit coupling.", "The remaining notes are on the crystal's structure and ground state.", "A partly filled 5f shell has several states in r²SCAN, and a calculation can end in one that is up to 0.1 eV per atom above the lowest, with another gap and another ranking of the magnetic orders.", "The moments on neptunium are the spins alone, without the orbital moment, which opposes the spin and is usually as large or larger. The real moments on neptunium, and their order, may be quite different, or they may vanish.", "r²SCAN puts the filled 5f levels of neptunium too high and the empty ones too low, so the real gap may be much wider than r²SCAN's, as it was by 1.5 to 2 eV in our tests of three dioxides.", "With spin–orbit coupling a gap in r²SCAN+rVV10 is usually too narrow, so it needn't be nearer the real one than the gap without.", "r²SCAN+rVV10 can choose the wrong magnetic order, or give one to a crystal that really has none."], "caution": "The crystal's structure or ground state is in some doubt; see the notes after the results.", "structure": {"cell": {"a": 6.671, "b": 7.2, "c": 9.08, "alpha": 106.38, "beta": 86.58, "gamma": 115.2}, "sites": [["Tl", "1a", 0, 0, 0], ["Np", "1b", 0, 0, 0.5], ["H", "2i", 0.4523, 0.5558, 0.7783], ["Br", "2i", 0.0985, 0.7769, 0.2382], ["Br", "2i", 0.0244, 0.74, 0.6527], ["Br", "2i", 0.433, 0.2583, 0.5706], ["Br", "2i", 0.4513, 0.7138, 0.9184]], "relaxed_in": "r²SCAN+rVV10", "starting_structure": "a calculated one from the Alexandria database"}, "values": {"is_altermagnet": false, "largest_spin_moment_within_a_sphere_μB": 2.39}, "ground_state": {"method": "r²SCAN+rVV10", "program": "dft", "energy_above_hull_meV_per_atom": 45, "magnetic_order": "antiferromagnetic"}, "notes_on_the_results": {"notes": ["It isn't an altermagnet, since a translation takes one spin's atoms to the other's, which makes the two spins' bands the same at every k-point. None of the orders that were searched is one.", "The remaining notes are on the crystal's structure and ground state.", "The crystal's relaxation moved far from the starting structure."]}}